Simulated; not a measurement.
{"formula": "SrCaCu2O4", "space_group": "I4/mmm", "property": "dielectric response", "method": {"name": "PBEsol+U (U = 7 eV on Cu) perturbation theory, at 0 K, in its magnetic order", "program": "dft", "known_error": "In our tests of PBEsol on magnetic insulators, nearly all with a U, the electronic permittivity was typically 17% above the measured one (17 crystals, whose mean errors ran from 5 to 40%), and the static one typically 15% off, mostly too high, and at worst by about 43% (19, many measured at room temperature)."}, "notes": ["The indices and the reflectance, at normal incidence, hold well below the gap and above the vibrations, and the polarisability is by Clausius and Mossotti's relation. A single permittivity is a mean over directions, and the single index and the reflectance follow from the mean electronic permittivity. The principal indices are listed lowest first, and the birefringence is their spread.", "Tensors have x along a and y in the plane of a and b, and a Born tensor is that of the atom at its site's listed position, with a row for each direction of the field.", "The listed frequencies are harmonic, at Γ and transverse, with each degenerate set given once, and a negative one is imaginary. Stability away from Γ wasn't calculated.", "The remaining notes are on the crystal's structure and ground state.", "r²SCAN can choose the wrong magnetic order, or give one to a crystal that really has none."], "caution": "Some of these results are doubtful; see the notes after them.", "values": {"static_permittivity": null, "electronic_permittivity": 8.99, "ionic_permittivity": null, "refractive_index": 3.0, "principal_refractive_indices": [2.033, 3.378, 3.378], "birefringence": 1.345, "reflectance_below_the_gap": 0.25, "electronic_polarisability_Å3_per_formula_unit": 17.2, "static_permittivity_tensor": null, "electronic_permittivity_tensor": [[11.4, 0, 0], [0, 11.4, 0], [0, 0, 4.13]], "born_charges_e": [{"site": "Sr", "mean": 2.47, "tensor": [[2.27, 0, 0], [0, 2.27, 0], [0, 0, 2.86]]}, {"site": "Ca", "mean": 2.45, "tensor": [[2.26, 0, 0], [0, 2.26, 0], [0, 0, 2.83]]}, {"site": "Cu", "mean": 1.97, "tensor": [[2.8, 0, 0], [0, 2.8, 0], [0, 0, 0.3]]}, {"site": "O", "mean": -2.21, "tensor": [[-2.53, 0.92, -0.01], [0.92, -2.53, -0.01], [-0.04, -0.04, -1.57]]}], "infrared_active_frequencies_cm-1": [139, 149, 172, 197, 244, 244, 331, 392, 553], "permittivity_that_each_adds": null, "other_optical_frequencies_cm-1": [-127, 158, 227, 287, 405, 568], "highest_polar_longitudinal_frequency_cm-1": 616}, "structure": {"cell": {"a": 5.484, "c": 6.623}, "sites": [["Sr", "2a", 0, 0, 0], ["Ca", "2b", 0, 0, 0.5], ["Cu", "4d", 0, 0.5, 0.25], ["O", "8f", 0.25, 0.25, 0.25]], "relaxed_in": "r²SCAN", "starting_structure": "a calculated one from the Alexandria database"}, "ground_state": {"method": "r²SCAN", "program": "dft", "energy_above_hull_meV_per_atom": 26, "magnetic_order": "antiferromagnetic"}, "notes_on_the_results": {"notes": ["In r²SCAN the gap is under 0.3 eV, so the crystal was relaxed again in PBEsol+U, with a U of 7 eV on Cu. These results are for that crystal, and the structure that is given is the one from which it began. The new cell is 0.7% smaller, and its gap on the k-mesh is 0.26 eV.", "The least direct gap is only 0.81 eV in PBEsol+U, whose gaps are usually too narrow, so the electronic permittivity and the figures that grow with it may be too large. In our tests r²SCAN's ε∞ was 7% above measurement in GaAs, but 29% in Cu₂O, whose band edge has d states.", "The static permittivity is too unsure to count as a result. A vibration at Γ is imaginary, at 127i cm⁻¹, so in PBEsol+U the crystal would distort, unless zero-point motion or heat holds it. The ions' response holds only at a minimum. Moving the atoms along the vibration at 127i cm⁻¹ would lower the space group to I-42m. As calculated, the static permittivity would be 21.6 in the plane of a and b and 17.5 along c, with a mean of 20.2.", "The lowest optical vibration's kinetic energy is 100% O, and the highest one's 100% O.", "With so narrow a gap the electronic permittivity can be far off.", "The structure's symmetry forbids piezoelectricity.", "A separate calculation in HSE06, on the structure that is given, gave a mean electronic permittivity of 4.93. HSE06 was usually the nearer to measurement in our tests on magnets, so this record's electronic permittivity and indices may be too high by more than its known error says. But with so narrow a gap HSE06's can be far off too.", "The remaining notes are on the crystal's structure and ground state.", "Without a U, the gap in r²SCAN of a compound with moments on an open d shell can be several times too narrow."]}, "run_times": {"this_property": ["PBEsol+U single point, 6 runs (8 atoms, spin-polarised): from 6 s (75 k-points, light settings) to 15 s (8×8×8 k-mesh) on 4 vCPUs (AMD EPYC), summing to 60 s.", "PBEsol+U search for the lowest filling of the orbitals, 2 runs (8 atoms, 3×3×3 k-mesh, spin-polarised, light settings): 5 to 7 s each on 4 vCPUs (AMD EPYC).", "PBEsol+U relaxation (8 atoms, 192 k-points, spin-polarised, 5 steps): 21 s on 4 vCPUs (AMD EPYC).", "PBEsol+U single point with band energies, 2 runs (8 atoms, 384 k-points, spin-polarised): 19 s (bands at 41 k-points) and 24 s (bands at 116 k-points) on 4 vCPUs (AMD EPYC).", "PBEsol+U DFPT Γ-point phonons, permittivity and Born charges with their ground state (8 atoms, 6×6×6 k-mesh, 9×9×9 k-mesh for the density and further k-points of its own for the field's response, spin-polarised): 64 s on 16 vCPUs (AMD EPYC).", "Together these used 26 vCPU-minutes."]}}